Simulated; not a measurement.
{"material": "amorphous SiO₂/largely crystalline HfO₂ with an oxide layer of 75% Gd and 25% Sr", "family": "dipole layers between amorphous silica and largely crystalline hafnia", "design": {"dopant": "Sr", "codopant": "Gd", "share": 75}, "added_cations_1e14_per_cm2": {"Gd": 5.44, "Sr": 1.81}, "method": "Learned potentials made this structure. NEP89 quenched the two films, and PET-MAD relaxed them, and then, with every mass set to 25 u, melted the middle of the stack at 5000 K, held it at 3200 K for 4.5 ps, cooled it to 1400 K in 9 ps and then to 100 K, and relaxed it. r²SCAN in VASP at 420 eV (PAW, Γ point, dipole correction) then relaxed it for up to 12 steps, towards 0.12 eV/Å. Atoms tagged 0 stayed where the potentials put them, and those tagged 2 moved as one body. A threshold shift is the vacuum step of a blank, which is the same stack with a layer of HfO₂, less this stack's. The learned potential is poor for open 4f shells, so it melted Y in place of Gd, and only the DFT relaxation tells the two apart. There Gd is trivalent, with its 4f electrons held in the core, so their levels are left out of the gap. Our DFT code has no PAW file of Eu, Gd or Yb with 4f in the core, so VASP calculated these cells. The undoped ones are our DFT code's.", "check_against_measurements": "This method missed its check: for six elements, differences between mean shifts were 0.32 V off, where 0.25 was allowed and predicting no change gives 0.44. That supports a large change's direction, and not its size. The other quantities are unchecked. Measured with Gd alone, in other stacks: about −0.35 V from a cap of unknown dose, though +0.11 V without the gate's silicon overlayer (Caraveo-Frescas et al., Applied Physics Letters, 2012). Measured with Sr alone, in other stacks: the most negative of five caps of unknown dose (Kirsch et al., Applied Physics Letters, 2008), whose shifts were 0.25 to 0.6 V in size (Sivasubramani et al., VLSI Symposium 2007).", "limits": "There is no silicon channel, gate metal or fixed charge, and the layer was put at the interface by hand. The potentials have no explicit long-range electrostatics. PET-MAD's energies favour large dipoles more than r²SCAN's do, so it probably exaggerates differences between layers. The slab's free faces can set its gap. The melt's height is fixed by an assumed volume for each oxide, which the added thickness mostly repeats.", "note": "This is one small glass. Its step scatters from glass to glass by 0.6 to 1.2 V, depending on the layer, so only the mean of many is a prediction. A state's shares are of its weight inside VASP's PAW spheres, and another division would give other shares.", "zero_of_the_shifts": "The blank only adds HfO₂ to HfO₂, which should shift nothing, yet its vacuum step lies 0.26 ± 0.05 V from that of the stack with no layer, for an unknown cause. So the zero of these shifts is unsure by about that much, and those from the blank were mostly more negative than the measured ones.", "threshold_shift_of_all_cells_V": {"mean": -0.618, "standard_error": 0.074, "cells": 128, "mean_from_the_stack_with_no_layer": -0.353}, "r2SCAN": {"vacuum_step_hafnia_less_silica_eV": -1.291, "slab_gap_eV": 4.375, "highest_filled_state_shares": {"O": 0.99, "Si": 0.01, "Hf": 0.0, "Gd": 0.0, "Sr": 0.0}, "lowest_empty_state_shares": {"O": 0.14, "Si": 0.0, "Hf": 0.86, "Gd": 0.0, "Sr": 0.0}, "threshold_shift_V": -0.253, "largest_force_left_eV_per_angstrom": 0.045, "dopants": {"Gd": {"effective_coordination_number": 5.15, "oxygen_bond_angstrom": 2.267, "share_of_its_oxygens_on_Si": 0.5, "share_of_its_oxygens_on_Hf": 0.59}, "Sr": {"effective_coordination_number": 5.88, "oxygen_bond_angstrom": 2.539, "share_of_its_oxygens_on_Si": 0.85, "share_of_its_oxygens_on_Hf": 0.23}}, "Si_O_Si_bridges": 37, "oxygens_on_one_Si": 22, "O_O_bonds": 0}, "structure_from_the_learned_potentials": {"cell_angstrom": [10.5, 10.5, 29.0], "elements": "O Si Si Si O O O Si O O O O O O O Si O O Si Si O O Si O O Si O O Si O Si O Si O Si O O O Si O O O O O Si Si O O O Si O O O O Si O O Si O O O O O Si O Si O Si Si Si O O O O O Hf O Hf O O Hf Hf Hf Hf Hf O O O Hf O O O O Hf O Hf O O O O O O O O O O O O O Hf O Hf Hf O Hf Hf O O O O Hf Hf O O O Hf O O Hf O Hf Hf Hf O O O Hf O O O O Hf O O Gd O Gd Sr O Sr O Gd O O O O Gd O O O Gd Gd O", "tags": "1110101001101010110001001000111010000111111011110110101010000101001110101111211111112121212222212212122212221221222111112111222111222211221221211111111111111111111", "positions_angstrom": [[7.468, 6.016, 13.635], [5.701, 9.885, 9.834], [6.136, 6.23, 12.794], [6.634, 8.382, 7.332], [6.155, 10.366, 13.993], [3.826, 2.789, 8.647], [2.377, 4.387, 15.144], [9.465, 2.589, 8.099], [0.504, 2.255, 7.636], [8.641, 7.361, 16.277], [2.034, 6.561, 9.245], [0.215, 10.23, 7.593], [4.185, 9.377, 9.8], [9.564, 5.928, 5.912], [5.646, 1.034, 9.638], [0.152, 10.073, 5.958], [9.844, 0.547, 11.696], [5.376, 3.512, 10.741], [8.408, 1.641, 5.663], [4.251, 2.934, 7.107], [5.741, 6.997, 7.334], [4.342, 1.801, 14.142], [5.97, 5.375, 7.254], [7.142, 5.053, 6.191], [0.643, 2.949, 11.226], [5.689, 0.572, 5.925], [8.088, 7.968, 6.788], [10.138, 7.206, 8.223], [10.434, 1.609, 10.674], [2.346, 4.854, 11.319], [5.749, 5.001, 10.142], [8.391, 1.663, 7.298], [4.571, 2.2, 10.007], [6.766, 9.087, 8.774], [2.854, 0.858, 5.97], [1.548, 0.157, 5.298], [4.211, 0.313, 5.255], [1.14, 0.791, 9.836], [0.495, 6.969, 9.568], [0.131, 4.839, 12.881], [4.368, 5.77, 9.892], [10.231, 6.985, 14.254], [6.608, 5.902, 11.195], [4.683, 4.481, 6.808], [0.706, 4.554, 11.442], [5.579, 9.394, 12.768], [9.538, 1.813, 14.119], [9.312, 2.171, 9.648], [3.076, 2.492, 6.045], [2.928, 5.444, 16.24], [10.442, 5.565, 10.373], [6.43, 4.784, 8.69], [0.414, 8.179, 10.611], [9.149, 4.119, 7.703], [9.386, 8.089, 15.052], [2.651, 0.53, 7.581], [3.003, 7.398, 11.594], [9.586, 7.378, 6.689], [9.504, 0.503, 5.264], [8.792, 3.213, 5.264], [6.974, 1.133, 5.074], [3.555, 1.885, 11.206], [6.045, 9.573, 6.419], [8.501, 2.388, 15.209], [5.433, 1.809, 6.961], [8.686, 4.574, 6.209], [3.1, 8.772, 15.14], [5.758, 1.233, 14.817], [2.981, 6.238, 10.539], [1.196, 0.878, 8.214], [6.337, 9.691, 11.353], [10.424, 8.464, 5.792], [8.436, 2.791, 20.224], [8.874, 3.908, 15.547], [8.397, 5.361, 19.968], [8.352, 6.844, 18.282], [10.203, 1.295, 22.111], [3.2, 3.873, 19.752], [4.862, 5.14, 19.733], [6.875, 5.525, 17.982], [5.17, 1.572, 18.306], [10.121, 4.199, 19.807], [10.387, 9.246, 19.775], [8.453, 1.793, 18.354], [6.703, 5.074, 23.499], [1.474, 2.652, 20.249], [4.954, 9.026, 23.864], [10.155, 5.67, 18.197], [4.955, 7.658, 22.393], [10.487, 9.28, 15.454], [3.199, 3.823, 21.913], [6.703, 6.542, 22.105], [10.206, 3.823, 21.916], [10.203, 5.072, 23.502], [3.201, 1.294, 22.108], [10.029, 0.022, 13.602], [4.95, 3.776, 23.864], [1.456, 9.022, 23.865], [0.248, 8.257, 18.05], [10.202, 6.542, 22.109], [2.97, 8.032, 18.101], [1.455, 3.776, 23.876], [1.452, 0.965, 23.926], [8.453, 0.969, 23.925], [1.652, 10.336, 19.622], [8.449, 6.22, 23.923], [6.71, 3.821, 21.916], [4.954, 0.967, 23.918], [4.848, 7.892, 20.254], [4.954, 2.408, 22.392], [6.71, 9.071, 21.91], [3.054, 0.086, 14.497], [1.452, 7.657, 22.391], [1.452, 6.219, 23.923], [8.454, 7.659, 22.391], [1.706, 8.797, 16.508], [5.006, 2.64, 20.225], [8.712, 8.978, 13.807], [2.832, 5.112, 17.901], [8.614, 8.132, 20.012], [10.203, 10.319, 23.496], [3.208, 9.106, 19.844], [6.666, 3.013, 18.079], [1.479, 5.155, 20.04], [3.205, 6.543, 22.109], [6.705, 10.322, 23.495], [10.205, 9.072, 21.909], [6.937, 0.654, 18.9], [6.688, 4.217, 19.736], [9.743, 0.358, 18.879], [1.452, 2.41, 22.4], [8.455, 2.412, 22.398], [3.202, 10.319, 23.495], [8.458, 3.777, 23.875], [1.513, 0.024, 13.287], [1.454, 7.818, 20.287], [3.202, 5.071, 23.5], [6.707, 1.293, 22.106], [6.909, 2.392, 14.655], [4.955, 6.219, 23.926], [8.456, 9.026, 23.866], [1.4, 6.53, 18.587], [3.202, 9.071, 21.908], [4.525, 10.386, 19.197], [3.75, 3.489, 12.736], [8.504, 1.35, 16.417], [2.505, 9.416, 11.139], [9.097, 6.986, 12.116], [5.01, 5.13, 13.174], [6.604, 4.914, 15.57], [5.307, 0.953, 16.336], [4.98, 6.718, 18.192], [5.71, 7.797, 12.986], [4.013, 9.835, 12.762], [10.182, 2.986, 18.199], [6.695, 8.041, 18.09], [1.325, 1.518, 18.3], [2.04, 0.31, 16.37], [1.662, 6.57, 16.316], [4.439, 5.954, 16.133], [0.174, 5.074, 15.023], [6.565, 9.306, 19.744], [3.326, 2.498, 18.229]]}, "structure_after_r2SCAN": {"cell_angstrom": [10.5, 10.5, 29.0], "elements": "O Si Si Si O O O Si O O O O O O O Si O O Si Si O O Si O O Si O O Si O Si O Si O Si O O O Si O O O O O Si Si O O O Si O O O O Si O O Si O O O O O Si O Si O Si Si Si O O O O O Hf O Hf O O Hf Hf Hf Hf Hf O O O Hf O O O O Hf O Hf O O O O O O O O O O O O O Hf O Hf Hf O Hf Hf O O O O Hf Hf O O O Hf O O Hf O Hf Hf Hf O O O Hf O O O O Hf O O Gd O Gd Sr O Sr O Gd O O O O Gd O O O Gd Gd O", "tags": "1110101001101010110001001000111010000111111011110110101010000101001110101111211111112121212222212212122212221221222111112111222111222211221221211111111111111111111", "positions_angstrom": [[7.588, 5.996, 13.629], [5.732, 9.889, 9.821], [6.249, 6.191, 12.788], [6.634, 8.382, 7.332], [6.239, 10.298, 13.969], [3.826, 2.789, 8.647], [2.585, 4.426, 15.016], [9.465, 2.589, 8.099], [0.504, 2.255, 7.636], [9.098, 7.146, 16.142], [2.071, 6.541, 9.223], [0.215, 10.23, 7.593], [4.228, 9.35, 9.767], [9.564, 5.928, 5.912], [5.64, 1.033, 9.636], [0.152, 10.073, 5.958], [9.886, 0.495, 11.666], [5.41, 3.496, 10.73], [8.408, 1.641, 5.663], [4.251, 2.934, 7.107], [5.741, 6.997, 7.334], [4.519, 1.777, 14.127], [5.97, 5.375, 7.254], [7.142, 5.053, 6.191], [0.671, 2.925, 11.209], [5.689, 0.572, 5.925], [8.088, 7.968, 6.788], [10.138, 7.206, 8.223], [10.45, 1.594, 10.665], [2.371, 4.846, 11.288], [5.789, 4.982, 10.157], [8.391, 1.663, 7.298], [4.573, 2.203, 10.017], [6.766, 9.087, 8.774], [2.854, 0.858, 5.97], [1.548, 0.157, 5.298], [4.211, 0.313, 5.255], [1.154, 0.787, 9.824], [0.524, 6.935, 9.539], [0.188, 4.803, 12.872], [4.419, 5.78, 9.932], [10.521, 7.1, 14.012], [6.7, 5.855, 11.188], [4.683, 4.481, 6.808], [0.738, 4.528, 11.423], [5.697, 9.354, 12.712], [9.792, 1.802, 14.038], [9.323, 2.167, 9.649], [3.076, 2.492, 6.045], [3.175, 5.487, 16.103], [10.478, 5.529, 10.34], [6.43, 4.784, 8.69], [0.44, 8.152, 10.576], [9.149, 4.119, 7.703], [9.655, 8.082, 14.947], [2.651, 0.53, 7.581], [3.023, 7.387, 11.588], [9.586, 7.378, 6.689], [9.504, 0.503, 5.264], [8.792, 3.213, 5.264], [6.974, 1.133, 5.074], [3.56, 1.897, 11.221], [6.045, 9.573, 6.419], [8.725, 2.353, 15.109], [5.433, 1.809, 6.961], [8.686, 4.574, 6.209], [3.285, 8.762, 14.998], [5.956, 1.211, 14.754], [3.01, 6.228, 10.531], [1.196, 0.878, 8.214], [6.437, 9.681, 11.305], [10.424, 8.464, 5.792], [8.789, 2.848, 20.097], [9.062, 3.874, 15.473], [8.744, 5.389, 19.837], [8.722, 6.832, 18.195], [10.556, 1.36, 21.968], [3.53, 3.942, 19.628], [5.187, 5.185, 19.568], [7.21, 5.559, 17.884], [5.497, 1.637, 18.236], [10.475, 4.218, 19.682], [10.717, 9.281, 19.654], [8.775, 1.833, 18.245], [7.056, 5.139, 23.356], [1.805, 2.715, 20.116], [5.307, 9.091, 23.721], [10.511, 5.661, 18.093], [5.307, 7.723, 22.25], [10.718, 9.284, 15.384], [3.551, 3.888, 21.77], [7.055, 6.606, 21.962], [10.559, 3.888, 21.773], [10.555, 5.137, 23.359], [3.553, 1.359, 21.965], [10.189, -0.005, 13.546], [5.302, 3.841, 23.721], [1.808, 9.087, 23.722], [0.514, 8.252, 17.953], [10.554, 6.607, 21.966], [3.253, 8.088, 17.969], [1.807, 3.84, 23.733], [1.804, 1.03, 23.783], [8.805, 1.034, 23.782], [1.967, 10.354, 19.456], [8.802, 6.285, 23.78], [7.062, 3.886, 21.773], [5.306, 1.032, 23.775], [5.184, 7.952, 20.101], [5.306, 2.473, 22.249], [7.063, 9.136, 21.767], [3.234, 0.065, 14.336], [1.805, 7.722, 22.247], [1.804, 6.284, 23.78], [8.806, 7.724, 22.248], [1.962, 8.827, 16.411], [5.341, 2.71, 20.11], [8.839, 8.993, 13.825], [3.114, 5.15, 17.764], [8.973, 8.127, 19.916], [10.555, 10.384, 23.353], [3.539, 9.152, 19.708], [6.997, 3.072, 17.95], [1.826, 5.206, 19.932], [3.557, 6.608, 21.966], [7.058, 10.387, 23.352], [10.558, 9.136, 21.766], [7.242, 0.791, 18.9], [7.02, 4.267, 19.606], [10.01, 0.366, 18.779], [1.805, 2.475, 22.257], [8.807, 2.477, 22.254], [3.554, 10.384, 23.352], [8.81, 3.842, 23.731], [1.65, 0.015, 13.19], [1.801, 7.868, 20.16], [3.554, 5.136, 23.357], [7.059, 1.358, 21.962], [7.148, 2.317, 14.514], [5.307, 6.284, 23.783], [8.809, 9.09, 23.723], [1.725, 6.567, 18.481], [3.555, 9.136, 21.765], [4.839, 10.41, 19.009], [3.747, 3.522, 12.805], [8.751, 1.321, 16.329], [2.517, 9.413, 11.087], [9.143, 7.013, 12.038], [5.118, 5.101, 13.161], [6.805, 4.784, 15.53], [5.633, 1.01, 16.31], [5.324, 6.791, 18.018], [5.837, 7.763, 12.934], [4.143, 9.818, 12.648], [10.492, 3.012, 18.069], [7.13, 8.077, 17.894], [1.672, 1.563, 18.136], [2.31, 0.316, 16.228], [1.929, 6.624, 16.212], [4.692, 5.98, 15.98], [0.295, 5.206, 15.009], [6.94, 9.351, 19.584], [3.673, 2.577, 18.119]]}, "run_times": ["melt and quench of 2 cells with the learned potential PET-MAD, 64 runs (163 atoms): 2,127 to 6,183 s each on 4 vCPUs (AMD EPYC, Intel Xeon).", "r²SCAN relaxation in VASP, 128 runs (163 atoms): 764 to 6,133 s each on 16 vCPUs (AMD EPYC, Intel Xeon).", "HSE06 single point in VASP, 4 runs (163 atoms): 1,410 to 1,821 s each on 16 vCPUs (AMD EPYC, Intel Xeon)."]}